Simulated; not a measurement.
{"formula": "CuScS2", "space_group": "R3m", "property": "Bader charges", "method": {"name": "r²SCAN, with Bader's analysis of the density", "program": "our DFT code", "known_error": "In our tests on over 100 crystals, our DFT code's and VASP's mean charges of an element differed by 0.01 e in the median, and by about 0.3 e at most, in perchlorates, where our DFT code's match a calculation with all the electrons."}, "notes": ["A Bader charge is not an oxidation state: in a salt it's usually smaller, and in an alloy it also counts how the atoms share the space.", "Our own script averages the atoms' charges, and gives any maximum of the density on a bond between two like atoms of a non-metal or metalloid to those atoms.", "The remaining notes are on the crystal's structure and ground state.", "r²SCAN puts Cu's and Ag's filled d levels too high, so such a compound's gap is typically 0.6 to 1.1 eV too narrow, and can close."], "caution": "The crystal's structure or ground state is in some doubt; see the notes after the results.", "structure": {"cell": {"a": 3.695, "c": 18.802}, "sites": [["Cu", "3a", 0, 0, 0], ["Sc", "3a", 0, 0, 0.1436], ["S", "3a", 0, 0, 0.3897], ["S", "3a", 0, 0, 0.8816]], "relaxed_in": "r²SCAN", "starting_structure": "a calculated one from the Open Quantum Materials Database"}, "values": {"mean_charges_e": {"Cu": 0.53, "Sc": 1.82, "S": -1.18}, "mean_basin_volumes_Å3": {"Cu": 13.8, "Sc": 10.0, "S": 25.1}}, "ground_state": {"method": "r²SCAN", "program": "our DFT code", "energy_above_hull_meV_per_atom": 32, "magnetic_order": "none"}, "notes_on_the_results": {"notes": ["The remaining notes are on the crystal's structure and ground state.", "The crystal lies 32 meV per atom above another structure of this formula, a measured one (COD 1527295) in space group P3m1."]}, "run_times": {"this_property": ["Our DFT code, r²SCAN single point with Bader charges (4 atoms, 500 k-points): 10 s on 4 vCPUs (Intel Xeon)."]}}